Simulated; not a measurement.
{"formula": "Ga2Te5", "space_group": "Cmc2_1", "property": "point defect", "of": {"defect": "Ga vacancy", "site": ["Ga", "4a", 0, 0.3868, 0.343]}, "method": {"name": "r²SCAN+rVV10 supercell at one k-point, searched from several starting structures in PBEsol, corrected for its size, and set against HSE06's band edges", "program": "VASP 6.6.1, with our DFT code for the band edges and the permittivity, and pydefect 0.10.1 for the correction"}, "notes": ["Charges from +3 to −3 were calculated, in a supercell of 56 atoms whose images lie 10.2 Å apart. There, at one mean-value k-point, away from Γ, VASP relaxed 24 defect structures with PBEsol, and then, with r²SCAN+rVV10, the best at each charge that the defect held. A relaxation stops, often at its first step in the second functional, once it is predicted to gain under 4 meV more in the first or 8 meV in the second, and that gain is counted. One that runs out of steps may have up to 50 meV left. The size correction (after Kumagai and Oba) uses a static permittivity of 13 to 92 by axis. Of two sites it is on the one that is lowest at a charge of +1, by 0.51 eV in PBEsol. Its other charges were started only there, and on another site its levels may differ.", "The remaining notes are on the crystal's structure and ground state.", "Without spin–orbit coupling, a narrow gap in r²SCAN+rVV10 of a compound of Sb, Te, Hg or Tl can be too wide as well as too narrow."], "caution": "Some of these results are doubtful; see the notes after them.", "structure": {"cell": {"a": 4.163, "b": 16.073, "c": 13.551}, "sites": [["Ga", "4a", 0, 0.0042, 0], ["Ga", "4a", 0, 0.3868, 0.343], ["Te", "4a", 0, 0.014, 0.802], ["Te", "4a", 0, 0.1442, 0.5707], ["Te", "4a", 0, 0.239, 0.2692], ["Te", "4a", 0, 0.3083, 0.9193], ["Te", "4a", 0, 0.3969, 0.5416]], "relaxed_in": "r²SCAN+rVV10", "starting_structure": "a guess, made by putting other elements into another crystal's structure, and relaxing or resizing it with learned potentials"}, "values": {"stable_charges": null, "transition_levels": null, "formation_energy_with_fermi_level_at_valence_band_top_eV": null, "formation_energy_with_fermi_level_in_mid_gap_eV": null}, "ground_state": {"method": "r²SCAN+rVV10", "program": "our DFT code", "energy_above_hull_meV_per_atom": 8, "magnetic_order": "none"}, "notes_on_the_results": {"notes": ["The band edges are HSE06's, by our DFT code, 1.2 eV apart. Aligned by the mean electrostatic potential, HSE06's valence-band top lies 0.12 eV below r²SCAN+rVV10's, and its conduction-band bottom 0.18 eV above r²SCAN+rVV10's, whose gap is 0.94 eV with the supercell's settings. These values leave out spin–orbit coupling, which narrows the ground state's gap by 0.06 eV. Unless it is said below, a deep level stays put while those edges move, so its depth changes by that edge's shift.", "The defect's levels aren't settled, since at a charge of +3 the whole cell rearranged. Started from the same rearrangement, the perfect supercell gains nothing that matters in PBEsol, so the rearrangement is the defect's own, and reaches too far for this cell.", "The study goes on without counting those runs of the defect, so none of the numbers below is settled. That leaves no calculated state at a charge of +3, though one there may be stable. It may lie far lower, so any formation energy below may be far too high, and any charge beyond those that were calculated is a guess. As the Fermi level rises through the gap, the defect's charge goes from +1 to −1, then −2, then −3. (+1/−1) lies 0.58 eV above the valence-band top and 0.66 eV below the conduction-band bottom. It takes more than one electron at once (negative U), and there the charge 0 lies 0.27 eV higher. (−1/−2) lies 0.67 eV above the valence-band top and 0.57 eV below the conduction-band bottom. (−2/−3) lies 0.89 eV above the valence-band top and 0.35 eV below the conduction-band bottom.", "At a charge of +1, one Te atom nearby moves 2.7 Å, into the empty site, and then has 4 Te at 2.90 to 3.12 Å. At a charge of −1, one Te atom nearby moves 1.5 Å towards the site, and then has 2 Te at 2.82 Å. At a charge of −2, with one unpaired electron and 68% of the atoms' spin on two Te, its 4 nearest Te (at first 2.58 to 2.70 Å away) move by up to 0.6 Å outwards and 0.9 Å inwards. At a charge of −3, its 4 nearest Te (at first 2.58 to 2.70 Å away) move by up to 0.4 Å outwards and 0.2 Å inwards.", "Formation energy, not settled: 1.05 eV with the Fermi level in mid-gap (0.51 eV at the valence-band top and −0.49 eV at the conduction-band bottom), under the conditions of growth that favour the defect most, with a chemical potential, counted from the element at 0 K, of −0.98 eV for Ga, in equilibrium with elemental Te. Under the conditions that favour it least, it costs 0.06 eV more. Where the energy is below zero, the defect would form until it had moved the Fermi level.", "At a charge of −2 the defect can capture a hole from the valence-band top, which frees 0.67 eV. Its luminescence isn't settled, since its levels aren't, so these numbers are only for information. The atoms then move, by 10.4 amu^½ Å in mass-weighted distance, and give 0.36 eV to phonons, so the emission peaks at 0.32 eV. Of that relaxation, 0.10 eV is the correction for the cell's size, mostly for the ions' polarisation beyond it. The motion and its forces are only those within the cell. By the forces that set off that motion, the phonons' mean energy is 5 meV, and so the Huang–Rhys factor is 67. That makes the band 0.10 eV wide at half its height in the cold, and 0.32 eV at 300 K. The two states' parabolas cross 0.07 eV up, which is the classical barrier to capture without light. Any error in HSE06's gap passes into these energies.", "At a charge of +3 at least one starting structure didn't settle, or rearranged the whole cell, and is left out. Not every starting structure settled in the search for a distortion that traps a hole at a charge of −1, so a lower state at a charge of 0 may have been missed.", "These further numbers aren't settled. A state at a charge of +3 isn't counted, since the whole cell rearranged. If it is counted, then by r²SCAN+rVV10's own states, at +3, +2, +1, 0, −1, −2 and −3, the uncounted state at a charge of +3 misses being stable by 0.56 eV.", "At a charge of +1 it has in effect become Te on Ga's site beside a vacancy of Te. No barrier to that change was calculated, so a plain vacancy may persist, with other levels. Only the nearest neighbours are listed, so longer bonds may be left out.", "The remaining notes are on the crystal's structure and ground state.", "The crystal lies 8 meV per atom above another structure of this formula, one from the Materials Project in space group I4/m."], "on_the_method": {"known_error": "This sort of defect wasn't checked systematically, but donors' levels deeper than 0.1 eV were 0.4 eV from measured ones on average, and anion vacancies' 0.6 eV; formation energies were 0.5 eV off for Schottky and Frenkel pairs, nearly all in halides, and a like calculation of neutral oxygen vacancies was 0.8 eV off."}}, "run_times": {"this_property": ["Our DFT code, r²SCAN single point, 2 runs (14 atoms): 18 s (24 k-points) and 36 s (96 k-points) on 4 vCPUs (AMD EPYC).", "Our DFT code, r²SCAN single point with band energies, 2 runs (14 atoms, 24 k-points): 16 s (bands at 34 k-points) and 19 s (bands at 52 k-points) on 16 vCPUs (AMD EPYC).", "Our DFT code, HSE06 single point with band energies (14 atoms, 40 k-points, bands at 5 k-points): 3.9 min on 32 vCPUs (AMD EPYC).", "Our DFT code, r²SCAN single point with band energies (14 atoms, 81 k-points, bands at 4 k-points): 33 s on 4 vCPUs (AMD EPYC).", "Our DFT code, r²SCAN DFPT Γ-point phonons, permittivity and Born charges with their ground state (14 atoms, 81 k-points, 144-point k-mesh for the density and further k-points of its own for the field's response): 4.2 min on 16 vCPUs (AMD EPYC).", "pydefect, finite-size charge corrections, 38 runs: 2 to 6 s each on 4 vCPUs, summing to 1.9 min.", "Its runs, timed or not, include those on the perfect crystal, and any on an element, but not those behind its hull of competing phases."]}}